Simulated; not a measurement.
{"formula": "Ra3Re2O9", "space_group": "R-3m", "property": "relaxed structure and formation energy", "method": {"name": "r²SCAN", "program": "dft", "known_error": "On oxides and halides in our tests, it missed measured formation enthalpies by 0.07 eV per atom and volumes by 1% on average."}, "notes": ["A learned potential took the relaxation's first steps, and DFT finished it. No distortion of lower symmetry was looked for, except any that an order of spins or orbitals brings, so the crystal may be unstable against one.", "The values with spin–orbit coupling rest on a further run, with no atom moved and the spins started along c. All the others leave it out.", "The hull is built from a list of measured and predicted phases of these elements, in the same method. Most of those were relaxed by a learned potential and then loosely by DFT, which in a few left the potential's cell as it was.", "In our tests the cohesive energies of 22 transition metals missed by 0.4 eV per atom on average, and a compound carries its elements' errors in proportion.", "The states at the Fermi level are averaged over about 0.1 eV.", "A label such as Ra1 counts that element's sites, in the structure's order.", "The formation energy is relative to bcc Ra, hcp Re and O₂ molecules.", "Our list of phases has no other structure of this formula, so none was compared.", "Nearly all the compounds of Ra from which the hull is built are copies of like elements' compounds, so a missing competing phase is likelier than usual.", "Radium has no stable isotope, so this crystal is radioactive.", "Without a U, r²SCAN can turn an insulating oxide or halide with moments into a metal.", "The magnetic orders were compared without spin–orbit coupling, which is strong on Re, and can change which is lowest.", "r²SCAN can give a metal moments that are too large, or that the real one lacks, and can choose the wrong order."], "caution": "Some of these results are doubtful; see the notes after them.", "structure": {"cell": {"a": 5.819, "c": 21.243}, "sites": [["Ra", "3a", 0, 0, 0], ["Ra", "6c", 0, 0, 0.2119], ["Re", "6c", 0, 0, 0.3904], ["O", "9e", 0.5, 0, 0], ["O", "18h", 0.1545, 0.8455, 0.5645]], "relaxed_in": "r²SCAN", "before_relaxation": {"source": "a guess, made by putting other elements into another crystal's structure, with its cell estimated from like compounds, by learned potentials and a fit to DFT's volumes", "space_group": "R-3m", "cell": {"a": 5.791, "c": 21.111}, "sites": [["Ra", "3a", 0, 0, 0], ["Ra", "6c", 0, 0, 0.211], ["Re", "6c", 0, 0, 0.389], ["O", "9e", 0.5, 0, 0], ["O", "18h", 0.1559, 0.8441, 0.5644]]}}, "values": {"formation_energy_eV_per_atom": -2.424, "energy_above_hull_meV_per_atom": 0, "cohesive_energy_eV_per_atom": 5.64, "band_gap_eV": 0.0, "states_at_fermi_level_per_eV_per_atom": 0.22, "unenhanced_sommerfeld_coefficient_mJ_per_K2_per_mol_of_atoms": 0.53, "density_g_per_cm3": 9.55, "volume_Å3_per_atom": 14.83, "magnetic_order": "ferromagnetic", "kind_of_order_is_decided_in_this_method": false, "net_moment_μB_per_formula_unit": 1.99, "formation_energy_with_spin_orbit_eV_per_atom": -2.418, "band_gap_with_spin_orbit_eV": 0.0, "states_at_fermi_level_with_spin_orbit_per_eV_per_atom": 0.27, "dimensions_of_bonding": 3, "is_polar": false, "nearest_neighbours_Å": {"Re–O": 1.83, "Ra–O": 2.82}, "neighbours": {"Ra1": "12 O (6 at 2.82 and 6 at 2.91 Å) [RaO₁₂ cuboctahedron]", "Ra2": "12 O (6 at 2.94, 3 at 2.95 and 3 at 3.08 Å) [RaO₁₂ anticuboctahedron]", "Re": "6 O (3 at 1.83 and 3 at 2.07 Å) [ReO₆ octahedron, uneven bonds, angles 88 to 95°]", "O1": "2 Re at 2.07 Å (180° apart) and 4 Ra (2 at 2.91 and 2 at 3.08 Å)", "O2": "1 Re at 1.83 Å and 4 Ra (1 at 2.82, 2 at 2.94 and 1 at 2.95 Å)"}, "shortest_distances_of_other_pairs_Å": {"Ra–Re": 3.57, "Ra–Ra": 3.87}, "lowest_mixture_of_other_formulas": [{"formula": "Ra2ReO5", "space_group": "Pnma", "share_of_atoms": 0.571, "formation_energy_eV_per_atom": -2.497, "structure_is_by_analogy": true}, {"formula": "RaReO4", "space_group": "I4_1/a", "share_of_atoms": 0.429, "formation_energy_eV_per_atom": -2.301, "structure_is_by_analogy": true}], "energy_above_that_mixture_meV_per_atom": -11}, "notes_on_the_results": {"notes": ["Through its 12 O, Ra1 shares faces with 8 Ra and 6 Re, and corners with 6 Ra. Through its 12 O, Ra2 shares faces with 7 Ra and 4 Re, and corners with 9 Ra and 3 Re. Through its 6 O, Re shares faces with 7 Ra, and corners with 3 Ra and 3 Re (Re–O–Re 180°).", "The relaxed crystal is itself among the listed phases, one built by analogy with a form of Ba₃Re₂O₉.", "The magnetic order is undecided, since the lowest states are too close to rank with confidence.", "The Re ions lie on a symmetry axis and, by a rough count from the net moment, may have their d level partly filled, and no run started from a Jahn–Teller distortion that alternates from ion to ion. So r²SCAN could have missed a gap that needs such a distortion, or an order of the orbitals or charges.", "It has no gap, as the valence and conduction bands overlap, by at least 0.67 eV.", "With spin–orbit coupling it has no gap, as the valence and conduction bands, of both spins together, overlap by at least 0.56 eV. Without it there is none, as they overlap by at least 0.67 eV. The two overlaps come from different k-points, so a change in them needn't all be the coupling's."]}, "run_times": {"relaxation_and_ground_state": ["The learned potential PET-MAD, first guess at the structure, which DFT may not use (14 atoms): 10 s on 4 vCPUs (AMD EPYC).", "r²SCAN single point, 6 runs (14 atoms): from 13 s (108 k-points, light settings) to 1.7 min (108 k-points, spin-polarised, light settings) on 4 vCPUs (Intel Xeon), summing to 5.2 min.", "r²SCAN single point, 12 runs (spin-polarised): from 24 s (14 atoms, 256 k-points, light settings) to 5.1 min (28 atoms, 392 k-points) on 16 vCPUs, summing to 18 min.", "r²SCAN relaxation, 2 runs (spin-polarised): 50 s (14 atoms, 196 k-points, 7 steps) and 9.8 min (28 atoms, 100 k-points, 6 steps) on 16 vCPUs.", "r²SCAN single point with band energies, 5 runs (14 atoms, 784 k-points, spin-polarised): from 78 s (bands at 33 k-points) to 2.8 min (bands at 434 k-points) on 16 vCPUs (Intel Xeon), summing to 9.2 min.", "r²SCAN single point with density of states (14 atoms, 108 k-points, 864-point k-mesh for the density of states, spin-polarised): 23 s on 16 vCPUs (Intel Xeon).", "r²SCAN+SOC single point with density of states (14 atoms, 108 k-points, 864-point k-mesh for the density of states): 3.9 min on 16 vCPUs (Intel Xeon).", "r²SCAN+SOC single point with band energies (14 atoms, 108 k-points, bands at 13 k-points): 2.0 min on 16 vCPUs (Intel Xeon).", "Together these used 12 vCPU-hours."]}}